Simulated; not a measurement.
{"series": "Wet etching of Zn(OH)(H₂O)₂–TeH, with 3 further water molecules", "what_changes": "the etchant", "about": "These values are gathered from the members' own records, and the series may have further members that aren't given here. A pair of members is compared in the methods that have both. The methods disagree on it if two put it in opposite orders, each by more than any stated margin, and it's otherwise too close to tell if one is within that margin. Signs are counted likewise. A percentage is null where the mean size is within the margin. Agreement between methods doesn't show that they're right.", "quantities": [{"quantity": "the free-energy barrier at 25 °C, in kJ/mol, as the largest rise from the separate reactants, their complex or an intermediate", "methods_and_checks": ["Each cluster is a free molecule, whose name gives the bond that breaks after a dash, or as atoms 1 and 2 of its SMILES, and one step's rate isn't a film's etch rate. The functionals' values are def2-TZVPD single points by PySCF 2.15.1, in SMD water unless another continuum is named, on B3LYP-D4's structures, which a learned potential proposed, and with B3LYP-D4's vibrations. Any CCSD(T) is Psi4 1.11's DLPNO, with MP2's correction to the basis limit and ωB97M-V's solvation. The separate reactants are the cluster alone, and the etchant with its waters, each at 1 mol/L but for water, which is pure. Every method's barrier is along the path whose top is the lowest found by ωB97M-V, though it may start from a minimum beside that path, and every method's highest free energy is on that same path, which needn't be the lowest by the other methods. These calculations missed their check against measurements. ωB97M-V's barriers are 13 kJ/mol (17%) off on average for molecules in water, and order 49 of 53 clearly different pairs rightly, but its differences are about as far off as the measured ones are large. Against films' etch rates it's 27 kJ/mol (30%) off for Si, Ge and their compounds, and 44 (54%) too low for metals' oxides. It orders only 24 of 35 clear pairs of films rightly, and wrongly makes nitride faster than silica in dilute HF, and Ge slower than Si in H₂O₂.", "A metal starts with at most four neighbours here, fewer than it has in many solids, and so may react far more easily than its film. Its levels include its uptake of water, which is taken to be fast, so they aren't like for like with a nonmetal's. It can take up only the case's own few waters, which it shares with any second metal, so it may still have too few.", {"for": ["OH⁻", "H₃O⁺ (hydrolysis)"], "about": "Water's own path also runs in such a bath, so a barrier above water's doesn't mean that this etchant slows the step."}, {"for": ["HBr"], "about": "The etchant's parts start together, and the cost of bringing them together from a dilute bath is left out."}, {"for": ["H₂O₂, as an oxidant"], "about": "In our oxidations by peroxides, ωB97M-V is on average 14 kJ/mol (about 12% of the barrier) above CCSD(T) at 100 highest saddles whose O–O is over 1.7 Å, by up to 49, but on average level with it at 292 shorter ones. So a barrier with a long O–O is probably too high, and its choice between two mechanisms with unlike O–O lengths is unreliable."}, {"for": ["H₂O₂, as an oxidant", "Br₂, as an oxidant"], "about": "The products' complex is the lowest oxidised form that was found, which may lie further steps beyond the last saddle."}], "members": [{"member": "water", "note": "Hydrolysis. Its record lists a doubt.", "ωB97M-V": 47.3, "PBE0-D3(BJ)": 51.1, "r²SCAN-D4": 50.8, "LC-ωPBE-D3(BJ)": 49.5, "ωB97M-V in C-PCM": 56.3}, {"member": "OH⁻", "note": "Hydrolysis.", "ωB97M-V": 37.1, "PBE0-D3(BJ)": 44.4, "r²SCAN-D4": 43.2, "LC-ωPBE-D3(BJ)": 42.4, "ωB97M-V in C-PCM": 45.0}, {"member": "H₃O⁺ (hydrolysis)", "note": "Hydrolysis.", "ωB97M-V": 40.4, "PBE0-D3(BJ)": 50.2, "r²SCAN-D4": 43.7, "LC-ωPBE-D3(BJ)": 43.8, "ωB97M-V in C-PCM": 44.4}, {"member": "HF", "note": "Binding first. Its record lists a doubt.", "ωB97M-V": 43.9, "PBE0-D3(BJ)": 55.3, "r²SCAN-D4": 50.6, "LC-ωPBE-D3(BJ)": 52.0, "ωB97M-V in C-PCM": 49.7}, {"member": "H₃PO₄", "note": "Binding first.", "ωB97M-V": 44.8, "PBE0-D3(BJ)": 46.8, "r²SCAN-D4": 46.0, "LC-ωPBE-D3(BJ)": 45.0, "ωB97M-V in C-PCM": 51.2}, {"member": "HBr", "note": "Binding first. Its zero leaves out the coming together of Br⁻ and H₃O⁺ from a dilute bath, whose free energy is +25 kJ/mol by ωB97M-V at 1 mol/L, from three waters round each.", "ωB97M-V": 44.1, "PBE0-D3(BJ)": 55.1, "r²SCAN-D4": 49.4, "LC-ωPBE-D3(BJ)": 50.4, "ωB97M-V in C-PCM": 44.2}, {"member": "H₂O₂, as an oxidant", "note": "Oxidation in several steps.", "ωB97M-V": 97.3, "PBE0-D3(BJ)": 85.9, "LC-ωPBE-D3(BJ)": 120.9, "ωB97M-V in C-PCM": 102.4}, {"member": "Br₂, as an oxidant", "note": "Oxidation in several steps. Its record lists a doubt.", "ωB97M-V": 15.1, "PBE0-D3(BJ)": 24.3, "r²SCAN-D4": 17.7, "LC-ωPBE-D3(BJ)": 18.2, "ωB97M-V in C-PCM": 6.1}]}, {"quantity": "the path's highest free energy above the separate reactants at 25 °C, in kJ/mol", "methods_and_checks": ["Each cluster is a free molecule, whose name gives the bond that breaks after a dash, or as atoms 1 and 2 of its SMILES, and one step's rate isn't a film's etch rate. The functionals' values are def2-TZVPD single points by PySCF 2.15.1, in SMD water unless another continuum is named, on B3LYP-D4's structures, which a learned potential proposed, and with B3LYP-D4's vibrations. Any CCSD(T) is Psi4 1.11's DLPNO, with MP2's correction to the basis limit and ωB97M-V's solvation. The separate reactants are the cluster alone, and the etchant with its waters, each at 1 mol/L but for water, which is pure. Every method's barrier is along the path whose top is the lowest found by ωB97M-V, though it may start from a minimum beside that path, and every method's highest free energy is on that same path, which needn't be the lowest by the other methods. These calculations missed their check against measurements. ωB97M-V's barriers are 13 kJ/mol (17%) off on average for molecules in water, and order 49 of 53 clearly different pairs rightly, but its differences are about as far off as the measured ones are large. Against films' etch rates it's 27 kJ/mol (30%) off for Si, Ge and their compounds, and 44 (54%) too low for metals' oxides. It orders only 24 of 35 clear pairs of films rightly, and wrongly makes nitride faster than silica in dilute HF, and Ge slower than Si in H₂O₂.", "A metal starts with at most four neighbours here, fewer than it has in many solids, and so may react far more easily than its film. Its levels include its uptake of water, which is taken to be fast, so they aren't like for like with a nonmetal's. It can take up only the case's own few waters, which it shares with any second metal, so it may still have too few.", {"for": ["OH⁻", "H₃O⁺ (hydrolysis)"], "about": "Water's own path also runs in such a bath, so a barrier above water's doesn't mean that this etchant slows the step."}, {"for": ["HBr"], "about": "The etchant's parts start together, and the cost of bringing them together from a dilute bath is left out."}, {"for": ["H₂O₂, as an oxidant"], "about": "In our oxidations by peroxides, ωB97M-V is on average 14 kJ/mol (about 12% of the barrier) above CCSD(T) at 100 highest saddles whose O–O is over 1.7 Å, by up to 49, but on average level with it at 292 shorter ones. So a barrier with a long O–O is probably too high, and its choice between two mechanisms with unlike O–O lengths is unreliable."}, {"for": ["H₂O₂, as an oxidant", "Br₂, as an oxidant"], "about": "The products' complex is the lowest oxidised form that was found, which may lie further steps beyond the last saddle."}], "members": [{"member": "water", "ωB97M-V": 43.1, "PBE0-D3(BJ)": 36.4, "r²SCAN-D4": 33.9, "LC-ωPBE-D3(BJ)": 43.9, "ωB97M-V in C-PCM": 37.9}, {"member": "OH⁻", "ωB97M-V": 11.4, "PBE0-D3(BJ)": 13.1, "r²SCAN-D4": 6.6, "LC-ωPBE-D3(BJ)": 19.9, "ωB97M-V in C-PCM": -3.9}, {"member": "H₃O⁺ (hydrolysis)", "ωB97M-V": 0.6, "PBE0-D3(BJ)": 8.0, "r²SCAN-D4": 3.8, "LC-ωPBE-D3(BJ)": 11.3, "ωB97M-V in C-PCM": -2.3}, {"member": "HF", "ωB97M-V": 6.9, "PBE0-D3(BJ)": 14.2, "r²SCAN-D4": 7.2, "LC-ωPBE-D3(BJ)": 17.1, "ωB97M-V in C-PCM": 4.6}, {"member": "H₃PO₄", "ωB97M-V": -9.7, "PBE0-D3(BJ)": -16.3, "r²SCAN-D4": -15.4, "LC-ωPBE-D3(BJ)": -10.9, "ωB97M-V in C-PCM": -10.9}, {"member": "HBr", "ωB97M-V": -32.4, "PBE0-D3(BJ)": -23.4, "r²SCAN-D4": -22.9, "LC-ωPBE-D3(BJ)": -23.4, "ωB97M-V in C-PCM": -42.8}, {"member": "H₂O₂, as an oxidant", "ωB97M-V": 94.7, "PBE0-D3(BJ)": 73.2, "LC-ωPBE-D3(BJ)": 118.8, "ωB97M-V in C-PCM": 83.4}, {"member": "Br₂, as an oxidant", "ωB97M-V": 15.1, "PBE0-D3(BJ)": 4.4, "r²SCAN-D4": 2.8, "LC-ωPBE-D3(BJ)": 12.6, "ωB97M-V in C-PCM": 0.6}]}, {"quantity": "the free energy of the whole reaction with the neutral reagent, between separate molecules with no explicit water at 25 °C, in kJ/mol", "methods_and_checks": ["Each cluster is a free molecule, whose name gives the bond that breaks after a dash, or as atoms 1 and 2 of its SMILES, and one step's rate isn't a film's etch rate. The functionals' values are def2-TZVPD single points by PySCF 2.15.1, in SMD water unless another continuum is named, on B3LYP-D4's structures, which a learned potential proposed, and with B3LYP-D4's vibrations. Any CCSD(T) is Psi4 1.11's DLPNO, with MP2's correction to the basis limit and ωB97M-V's solvation. The separate reactants are the cluster alone, and the etchant with its waters, each at 1 mol/L but for water, which is pure.", "Against eight measured equilibria, ωB97M-V's net reactions are 28 kJ/mol (109%) too favourable for the four in which HF replaces a borate's OH, and 6 (47%) off on average for the rest.", {"for": ["HF"], "about": "Against the NBS tables (Wagman et al., J. Phys. Chem. Ref. Data 11, Suppl. 2, 1982), ωB97M-V in SMD hydrates a lone HF 14 kJ/mol (43%) too weakly, and a water 4 kJ/mol (16%) too strongly, which by itself makes the side with HF too high."}], "members": [{"member": "water", "ωB97M-V": 69.8, "PBE0-D3(BJ)": 78.7, "r²SCAN-D4": 69.7, "LC-ωPBE-D3(BJ)": 72.6, "CCSD(T)": 69.2, "ωB97M-V in C-PCM": 78.6}, {"member": "HF", "ωB97M-V": 16.9, "PBE0-D3(BJ)": 26.5, "r²SCAN-D4": 16.5, "LC-ωPBE-D3(BJ)": 17.6, "CCSD(T)": 19.6, "ωB97M-V in C-PCM": 23.8}, {"member": "H₃PO₄", "note": "The form of O=P(O)(O)[O][Zn]([OH])(<-[OH2])<-[OH2] that is used has O(P) and OH₂(Zn) in place of the named form's OH(P) and OH(Zn), since none was found that is clearly lower by ωB97M-V.", "ωB97M-V": -1.7, "PBE0-D3(BJ)": 2.4, "r²SCAN-D4": -2.6, "LC-ωPBE-D3(BJ)": -4.1, "CCSD(T)": -0.4, "ωB97M-V in C-PCM": 21.0}, {"member": "HCl", "ωB97M-V": -36.0, "PBE0-D3(BJ)": -30.4, "r²SCAN-D4": -35.0, "LC-ωPBE-D3(BJ)": -32.4, "CCSD(T)": -33.4, "ωB97M-V in C-PCM": -30.7}, {"member": "HBr", "ωB97M-V": -50.1, "PBE0-D3(BJ)": -45.5, "r²SCAN-D4": -48.3, "LC-ωPBE-D3(BJ)": -46.8, "CCSD(T)": -47.7, "ωB97M-V in C-PCM": -44.5}, {"member": "H₂O₂, as an oxidant", "ωB97M-V": -185.2, "PBE0-D3(BJ)": -176.0, "r²SCAN-D4": -186.2, "LC-ωPBE-D3(BJ)": -184.0, "CCSD(T)": -203.1, "ωB97M-V in C-PCM": -168.6}, {"member": "Br₂, as an oxidant", "ωB97M-V": -168.8, "PBE0-D3(BJ)": -164.0, "r²SCAN-D4": -167.7, "LC-ωPBE-D3(BJ)": -167.8, "CCSD(T)": -166.0, "ωB97M-V in C-PCM": -156.0}], "agreement": {"margin": 4.0, "all methods": {"on_each_member's_sign": {"agree": 6, "disagree": 1}, "on_each_pair's_order": {"agree": 20, "disagree": 0, "too_close_to_tell": 1}}, "PBE0-D3(BJ) against ωB97M-V": {"on_each_member's_sign": {"agree": 6, "disagree": 0, "too_close_to_tell": 1}, "on_each_pair's_order": {"agree": 21, "disagree": 0}, "mean_difference": 6.69, "mean_absolute_difference_as_percent_of_the_mean_size": 8.9, "mean_absolute_difference_in_changes_between_members_as_percent_of_their_mean_size": 2.5}, "r²SCAN-D4 against ωB97M-V": {"on_each_member's_sign": {"agree": 6, "disagree": 0, "too_close_to_tell": 1}, "on_each_pair's_order": {"agree": 21, "disagree": 0}, "mean_difference": 0.214, "mean_absolute_difference_as_percent_of_the_mean_size": 1.2, "mean_absolute_difference_in_changes_between_members_as_percent_of_their_mean_size": 1.2}, "LC-ωPBE-D3(BJ) against ωB97M-V": {"on_each_member's_sign": {"agree": 6, "disagree": 0, "too_close_to_tell": 1}, "on_each_pair's_order": {"agree": 21, "disagree": 0}, "mean_difference": 1.46, "mean_absolute_difference_as_percent_of_the_mean_size": 2.8, "mean_absolute_difference_in_changes_between_members_as_percent_of_their_mean_size": 2.1}, "CCSD(T) against ωB97M-V": {"on_each_member's_sign": {"agree": 6, "disagree": 0, "too_close_to_tell": 1}, "on_each_pair's_order": {"agree": 21, "disagree": 0}, "mean_difference": -0.957, "mean_absolute_difference_as_percent_of_the_mean_size": 5.7, "mean_absolute_difference_in_changes_between_members_as_percent_of_their_mean_size": 5.9}, "ωB97M-V in C-PCM against ωB97M-V": {"on_each_member's_sign": {"agree": 6, "disagree": 0, "too_close_to_tell": 1}, "on_each_pair's_order": {"agree": 20, "disagree": 0, "too_close_to_tell": 1}, "mean_difference": 11.2, "mean_absolute_difference_as_percent_of_the_mean_size": 14.9, "mean_absolute_difference_in_changes_between_members_as_percent_of_their_mean_size": 6.8}}}]}